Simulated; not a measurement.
{"material": "amorphous Si₆₃P₂₅Y₁₂ oxide", "family": "silicate glasses and oxynitrides", "design": {"base": "Si", "second": "Y", "second_percent": 12, "third": "P", "third_percent": 25, "fourth": null, "fourth_percent": 0, "nitrogen": 0}, "nominal_atomic_percent": {"O": 67.37, "P": 8.16, "Si": 20.55, "Y": 3.92}, "method": "The learned potential PET-MAD-S 1.6 cooled 6 melts of about 99 atoms (starting temperature 3800 to 4400 K) at 84 to 97 K/ps, with its pressure corrected to DFT's, to 45% of their starting temperature, and then to 300 K in a few ps. r²SCAN+rVV10 then relaxed each glass's atoms and volume at 0 K. Springs kept the hot anions from pairing. So fast a quench leaves more disorder than a real glass has, and the composition may really crystallise or unmix. VASP then calculated the cells in r²SCAN+rVV10 at one k-point, without spin. A cell counts as relaxed if no force is over 0.15 eV/Å. A learned potential proposes how the ions follow a strain or a field, and directions in which it slides are pinned. That can leave one cell's modulus a fifth too high. The moduli are Voigt's averages, an upper bound. Neighbours are counted within 1.32 times the cation's usual distance to its three nearest anions, and their means are over the cations. The mean bond length averages each kind of bond's median. The formation energy is from the elements' crystals and molecules, whose runs had their own cutoff and k-meshes, with no correction. The electrons' responses are plain r²SCAN's. The spectrum is of independent electrons on a finer mesh, with the empty bands raised by HSE06's shift. Tauc's line is fitted where α is 30,000 to 200,000 per cm, and no gap is given where it ends well below the cells' lowest transitions. The index is at 633 nm, from ε∞ in a finite field, with that spectrum's dispersion.", "check_against_measurements": {"summary": "Against measurements on dense films and bulk glasses of oxides and oxynitrides, this method's mean error, and its root-mean-square error in a change, were: density 1% low and 5% (45 cases); Young's modulus 18% low and 21% (29 cases); index 1% high and 3% (34 cases); dielectric constant κ 3% low and 37% (76 cases); Tauc gap 13% low and 23% (31 cases, and 1 with no value). Over amorphous materials of all sorts, they were 1% high and 2% for 50 bond lengths, and 1% high and 13% for 53 coordination numbers. No formation energy or thermal conductivity was compared.", "properties": {"density": {"bar": "met", "least_change_taken_as_resolved": "12%"}, "Young's modulus": {"bar": "missed, with an error in a change of 21% (23% among films), against a bar of 11% and 64% for predicting no change", "least_change_taken_as_resolved": "26%"}, "refractive index": {"bar": "missed, with an error in a change of 4.1% among films, against a bar of 3.5% and 19% for predicting no change", "least_change_taken_as_resolved": "7%"}, "dielectric constant κ": {"bar": "missed, with an error in a change of 37% (45% among films), against a bar of 15% and 90% for predicting no change", "least_change_taken_as_resolved": "57%"}, "Tauc gap": {"bar": "missed, with an error in a change of 23%, against a bar of 9% and 39% for predicting no change", "least_change_taken_as_resolved": "26%"}, "mean bond length": {"bar": "missed, with an error in a change of 2.7% among films, against a bar of 2% and 22% for predicting no change", "least_change_taken_as_resolved": "4%"}, "mean coordination number": {"bar": "missed, with an error in a change of 13% (15% among films), against a bar of 10% and 69% for predicting no change", "least_change_taken_as_resolved": "17%"}}}, "density_g_per_cm3": {"mean": 2.662, "standard_error": 0.049, "cells": 6}, "youngs_modulus_gpa": {"mean": 62.434, "standard_error": 4.812, "cells": 6}, "refractive_index": {"mean": 1.538, "standard_error": 0.014, "cells": 4}, "static_dielectric_constant": {"mean": 4.972, "standard_error": 0.207, "cells": 4}, "tauc_gap_ev": {"mean": 7.037, "standard_error": 0.1, "cells": 4}, "mean_coordination": {"mean": 4.242, "standard_error": 0.019, "cells": 6}, "mean_bond_length_angstrom": {"mean": 1.71, "standard_error": 0.002, "cells": 6}, "formation_energy_ev_per_atom": {"mean": -2.892, "standard_error": 0.009, "cells": 6}, "reuss_lower_bound_on_youngs_modulus_gpa": 53.414, "neighbours": {"O": {"P": {"number": 0.48, "median_distance_angstrom": 1.536}, "Si": {"number": 1.225, "median_distance_angstrom": 1.619}, "Y": {"number": 0.352, "median_distance_angstrom": 2.263}}, "P": {"O": {"number": 4.0, "median_distance_angstrom": 1.536}}, "Si": {"O": {"number": 4.016, "median_distance_angstrom": 1.619}}, "Y": {"O": {"number": 5.875, "median_distance_angstrom": 2.263}}}, "spectrum": {"note": "Near and below the gap it includes the defect states that so fast a quench leaves.", "photon_energy_ev": [6.0, 6.5, 7.0, 7.5, 8.0, 8.5, 9.0, 9.5, 10.0], "epsilon_2": [0.003, 0.013, 0.029, 0.104, 0.238, 0.548, 0.837, 1.035, 1.39]}, "notes_on_the_results": {"remarks": ["HSE06's highest filled and lowest empty levels at Γ, which may be a defect's, lie 5.89, 6.13, 4.75, 6.28 eV apart in the cells. It puts the six levels on each side of the gap 1.17 eV further apart, on average, than r²SCAN does.", "Tauc's line is fitted to the cells' mean r²SCAN spectrum of independent electrons, raised by that much, where α is 30,000 to 200,000 cm⁻¹. α first reaches 10,000 cm⁻¹ at 7.20 eV and 100,000 cm⁻¹ at 8.35 eV.", "The cells' own indices are 1.539, 1.507, 1.574, 1.529, and those cells' mean density is 2.645 g/cm³."]}, "run_times": ["melt and quench on the learned potential PET-MAD-S 1.6 (with VASP's single points, to correct its pressure), 6 runs (98 to 101 atoms): 3,798 to 5,351 s each on 4 vCPUs (Intel Xeon).", "r²SCAN+rVV10 relaxation in VASP, 6 runs (98 to 101 atoms): 334 to 655 s each on 16 vCPUs (AMD EPYC, Intel Xeon).", "r²SCAN response to a field in VASP, 4 runs (98 to 101 atoms): 785 to 2,139 s each on 16 vCPUs (AMD EPYC, Intel Xeon).", "r²SCAN+rVV10 force constants in VASP, 4 runs (98 to 101 atoms): 481 to 1,656 s each on 16 vCPUs (AMD EPYC, Intel Xeon).", "r²SCAN+rVV10 elastic constants in VASP, 6 runs (98 to 101 atoms): 756 to 1,410 s each on 16 vCPUs (AMD EPYC, Intel Xeon).", "HSE06 levels in VASP, 4 runs (98 to 101 atoms): 105 to 289 s each on 16 vCPUs (AMD EPYC, Intel Xeon).", "r²SCAN optical spectrum in VASP, 4 runs (98 to 101 atoms): 395 to 643 s each on 16 vCPUs (AMD EPYC, Intel Xeon).", "r²SCAN response to a field in VASP (again, by damped steps, as the Born charges had missed their sum rule), 3 runs (98 to 101 atoms): 1,136 to 1,447 s each on 16 vCPUs (AMD EPYC, Intel Xeon)."]}